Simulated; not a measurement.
{"formula": "GaPSe4", "space_group": "P2_1/c", "property": "electric field gradients and quadrupole couplings", "method": {"name": "r²SCAN+rVV10", "program": "dft", "known_error": "In our tests on 74 crystals, 83 quadrupole couplings of various elements lay typically 10% from the measured ones, and within 25% four times in five, though small ones can be far off."}, "notes": ["The gradients are for atoms at rest. Vzz is the tensor's principal value of largest size. A coupling is the size of eQVzz/h, for the isotope's tabulated quadrupole moment Q (Stone, IAEA, INDC(NDS)-0833, 2021). A site's number counts its element's sites in the structure's order.", "The remaining notes are on the crystal's structure and ground state.", "The gap in r²SCAN+rVV10 is typically 20 to 30% too narrow, by our tests."], "caution": "Some of these results are doubtful; see the notes after them.", "values": {"sites": {"Ga": {"Vzz_1e21_V_per_m2": 2.45, "asymmetry": 0.57, "Vzz_axis": "at 81° to its shortest bond (to Se)", "isotope": "69Ga", "quadrupole_coupling_size_MHz": 10.1, "highest_NQR_line_MHz": 5.35}, "P": {"Vzz_1e21_V_per_m2": 0.33, "asymmetry": 0.9}, "Se1": {"Vzz_1e21_V_per_m2": 43.3, "asymmetry": 0.78}, "Se2": {"Vzz_1e21_V_per_m2": -40.9, "asymmetry": 0.97}, "Se3": {"Vzz_1e21_V_per_m2": 42.8, "asymmetry": 0.83}, "Se4": {"Vzz_1e21_V_per_m2": 39.8, "asymmetry": 0.97}}}, "structure": {"cell": {"a": 8.128, "b": 8.202, "c": 12.417, "beta": 129.97}, "sites": [["Ga", "4e", 0.1252, 0.0335, 0.3793], ["P", "4e", 0.1438, 0.2438, 0.644], ["Se", "4e", 0.2126, 0.7317, 0.9899], ["Se", "4e", 0.2516, 0.2232, 0.0197], ["Se", "4e", 0.2572, 0.0184, 0.7731], ["Se", "4e", 0.2896, 0.0307, 0.2727]], "relaxed_in": "r²SCAN+rVV10", "starting_structure": "a guess, made by putting other elements into another crystal's structure, and relaxing or resizing it with learned potentials"}, "ground_state": {"method": "r²SCAN+rVV10", "program": "dft", "energy_above_hull_meV_per_atom": 0, "magnetic_order": "none"}, "notes_on_the_results": {"notes": ["By Löwdin's projections, Ga's p orbital along the axis of Vzz holds 0.56 electrons, and the two across it 0.59 each on average. These counts move charge from anions to cations, so they compare only between sites with like neighbours, and to about 0.03 electron. In our tests an imbalance of under 0.2 electron followed the gradient poorly.", "Where the asymmetry is near 1, Vzz's sign and axis say little."]}, "run_times": {"this_property": ["r²SCAN+rVV10 single point with electric field gradients (24 atoms, 72 k-points): 27 s on 16 vCPUs (AMD EPYC).", "r²SCAN+rVV10 single point (24 atoms, 72 k-points): 29 s on 16 vCPUs (AMD EPYC).", "Together these used 15 vCPU-minutes."]}}